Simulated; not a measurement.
{"material": "amorphous SiO₂/largely crystalline HfO₂ with an oxide layer of 50% Ba and 50% Y, at 3.6×10¹⁴ cations/cm²", "family": "thinner and thicker dipole layers between amorphous silica and largely crystalline hafnia", "design": {"dopant": "Y", "codopant": "Ba", "share": 50, "cations": 4}, "added_cations_1e14_per_cm2": {"Ba": 1.81, "Y": 1.81}, "method": "Learned potentials made this structure. NEP89 quenched the two films, and PET-MAD relaxed them, and then, with every mass set to 25 u, melted the middle of the stack at 5000 K, held it at 3200 K for 4.5 ps, cooled it to 1400 K in 9 ps and then to 100 K, and relaxed it. r²SCAN at 500 eV (PAW, Γ point, dipole correction) then relaxed it for up to 12 steps, towards 0.12 eV/Å. Atoms tagged 0 stayed where the potentials put them, and those tagged 2 moved as one body. The undoped stacks' and crystalline oxides' values were calculated beforehand in the DFT code, with the same PAW files. A threshold shift is the vacuum step of a blank, which is the same stack with a layer of HfO₂, less this stack's. The blank's layer has as many cations as this one. What HSE06 adds to the blank is taken from a blank with eight. No cell was tested for whether bonds still join the silica to the hafnia.", "check_against_measurements": "At this dose the method failed its check. With La, Al and Y, mean shifts from the blank were 0.165 V off, where predicting no shift gives 0.166, though the three came out in the measured order. From the stack with no layer, which wasn't the check's zero, they were 0.05 V off. The measured values were interpolated or scaled from other doses, and the other elements and quantities are unchecked at this one. No measured shift was compared for Ba. Measured with Y alone, in other stacks: −0.14 V for 0.1 nm of its oxide, and −0.22 V for 0.7 nm (Zheng et al., IEEE Transactions on Electron Devices, 2022).", "limits": "There is no silicon channel, gate metal or fixed charge, and the layer was put at the interface by hand. The potentials have no explicit long-range electrostatics. PET-MAD's energies favour large dipoles more than r²SCAN's do, so it probably exaggerates differences between layers. The slab's free faces can set its gap. The melt's height is fixed by an assumed volume for each oxide, which the added thickness mostly repeats.", "note": "This is one small glass. Its step scatters from glass to glass by 0.6 to 1.2 V, depending on the layer, so only the mean of many is a prediction. A state's shares are as the DFT code divides it among the atoms, and another division would give other shares.", "zero_of_the_shifts": "The blank only adds HfO₂ to HfO₂, which should shift nothing, yet its vacuum step lies 0.21 ± 0.05 V from that of the stack with no layer, for an unknown cause. So the zero of these shifts is unsure by about that much, and those from the blank were mostly more negative than the measured ones.", "threshold_shift_of_all_cells_V": {"mean": -0.535, "standard_error": 0.074, "cells": 128, "mean_from_the_stack_with_no_layer": -0.322}, "r2SCAN": {"vacuum_step_hafnia_less_silica_eV": -1.404, "slab_gap_eV": 3.991, "highest_filled_state_shares": {"O": 0.95, "Si": 0.0, "Hf": 0.04, "Y": 0.01, "Ba": 0.0}, "lowest_empty_state_shares": {"O": 0.4, "Si": 0.0, "Hf": 0.6, "Y": 0.0, "Ba": 0.0}, "threshold_shift_V": 0.156, "largest_force_left_eV_per_angstrom": 0.338, "dopants": {"Ba": {"effective_coordination_number": 5.96, "oxygen_bond_angstrom": 2.776, "share_of_its_oxygens_on_Si": 0.71, "share_of_its_oxygens_on_Hf": 0.5}, "Y": {"effective_coordination_number": 5.47, "oxygen_bond_angstrom": 2.281, "share_of_its_oxygens_on_Si": 0.58, "share_of_its_oxygens_on_Hf": 0.67}}, "Si_O_Si_bridges": 44, "oxygens_on_one_Si": 9, "O_O_bonds": 0}, "structure_from_the_learned_potentials": {"cell_angstrom": [10.5, 10.5, 28.0], "elements": "O O O O O O O O O O Si O O Si O Si O Si Si Si O O Si O Si Si O O O O O O O O O Si Si Si Si O O O O Si Si Si Si O O O O O O Si O Si Si Si O Si Si O O O Si O O O O O O O Hf O O Hf O O O Hf Hf O Hf O Hf Hf Hf Hf O Hf O O Hf O O O Hf Hf Hf O O O O O O O O O O O O Hf Hf O Hf Hf O O O Hf O O Hf O O O O O Hf O O O O O O Hf O O Hf O O O O Hf Y Y O O O O O Ba Ba", "tags": "000000101001100110010111001110000001011111110011010100101011101010111111111211222211112211212122112222211112221211221211111121212122122122112222111111111", "positions_angstrom": [[5.554, 1.892, 6.413], [6.562, 4.452, 5.905], [10.26, 9.547, 7.851], [0.335, 1.472, 8.969], [4.855, 10.169, 7.778], [3.696, 0.195, 5.437], [8.906, 3.646, 12.334], [0.95, 10.071, 5.524], [1.214, 8.699, 12.516], [6.982, 8.707, 7.879], [5.445, 3.518, 6.707], [1.268, 4.728, 14.912], [4.809, 1.321, 11.898], [2.313, 3.588, 6.341], [0.058, 5.784, 8.116], [3.517, 7.02, 9.633], [2.472, 5.527, 12.705], [0.138, 5.9, 6.502], [1.889, 1.726, 8.573], [5.408, 7.058, 14.077], [4.656, 7.613, 8.683], [2.334, 6.589, 8.626], [1.265, 5.897, 13.745], [7.858, 3.87, 10.064], [2.177, 0.62, 5.897], [10.296, 10.442, 9.179], [6.188, 4.097, 11.949], [2.385, 0.868, 12.577], [7.265, 1.647, 10.653], [8.821, 9.131, 5.82], [3.919, 3.954, 6.25], [5.776, 3.847, 8.297], [0.394, 7.495, 6.152], [2.238, 0.575, 7.506], [6.264, 9.827, 5.637], [6.018, 0.984, 12.97], [7.304, 8.705, 6.265], [3.248, 1.65, 11.484], [0.976, 6.078, 9.365], [4.703, 5.993, 15.071], [8.843, 10.272, 10.012], [6.312, 5.915, 10.078], [2.946, 8.172, 10.631], [2.661, 4.784, 11.26], [7.601, 5.665, 6.348], [6.919, 4.729, 9.101], [7.353, 0.035, 10.694], [5.398, 0.698, 14.464], [7.612, 5.646, 7.97], [3.788, 5.639, 10.474], [9.173, 5.46, 5.901], [6.984, 10.236, 12.338], [2.057, 3.175, 7.889], [10.387, 9.056, 6.308], [0.924, 9.821, 10.145], [5.102, 0.3, 6.294], [6.426, 5.684, 11.664], [5.566, 8.991, 8.643], [1.328, 4.794, 10.332], [1.35, 8.5, 10.956], [7.465, 3.058, 11.545], [7.103, 7.134, 5.81], [5.362, 6.511, 12.546], [1.957, 2.213, 5.475], [8.957, 5.154, 13.005], [1.336, 4.87, 5.991], [6.136, 9.667, 10.019], [7.916, 6.079, 12.191], [3.117, 3.303, 11.731], [0.466, 7.259, 10.343], [2.853, 1.544, 9.896], [7.107, 2.183, 13.057], [4.808, 1.261, 17.21], [6.498, 2.519, 17.051], [3.099, 2.34, 16.759], [1.253, 7.082, 21.031], [8.681, 5.045, 14.611], [6.305, 10.408, 17.363], [8.253, 5.716, 22.506], [10.003, 4.417, 22.135], [4.756, 1.832, 21.034], [4.756, 5.713, 22.503], [10.108, 3.405, 18.538], [8.182, 7.271, 18.968], [1.502, 0.878, 17.11], [8.222, 6.232, 16.149], [6.501, 9.665, 22.133], [6.506, 4.42, 22.133], [8.244, 2.402, 18.97], [6.733, 8.613, 18.368], [6.502, 8.193, 20.741], [1.41, 2.193, 18.9], [1.252, 1.831, 21.035], [1.141, 4.612, 18.086], [1.252, 8.522, 22.556], [8.251, 0.464, 22.51], [4.702, 6.296, 17.169], [9.848, 8.275, 18.239], [10.001, 9.667, 22.134], [3.004, 2.942, 20.749], [10.003, 2.943, 20.747], [8.25, 8.522, 22.553], [4.757, 3.273, 22.56], [2.92, 7.481, 16.987], [1.423, 0.34, 15.255], [3.222, 4.91, 16.818], [4.572, 2.081, 18.925], [4.75, 0.463, 22.505], [10.003, 8.192, 20.744], [3.003, 8.194, 20.743], [0.909, 9.676, 17.983], [8.253, 7.081, 21.028], [3.024, 3.659, 18.443], [8.204, 8.26, 16.703], [4.752, 7.081, 21.029], [3.004, 4.417, 22.136], [1.197, 7.401, 18.949], [1.254, 5.712, 22.504], [4.846, 4.654, 18.628], [6.79, 3.974, 18.433], [10.144, 6.764, 16.828], [8.698, 4.603, 17.742], [1.514, 6.044, 16.517], [10.418, 5.834, 12.868], [8.254, 3.274, 22.56], [5.704, 8.043, 16.764], [10.0, 5.664, 20.548], [4.7, 8.52, 14.127], [8.253, 1.83, 21.035], [3.384, 10.321, 17.523], [1.252, 3.27, 22.563], [2.996, 0.415, 20.549], [8.293, 0.432, 15.496], [3.003, 5.666, 20.549], [9.999, 0.414, 20.55], [2.777, 8.658, 18.56], [4.753, 8.521, 22.557], [6.5, 0.415, 20.549], [8.144, 1.002, 17.347], [4.716, 7.658, 18.946], [1.25, 0.462, 22.508], [6.505, 5.665, 20.546], [6.506, 2.944, 20.746], [3.002, 9.668, 22.134], [6.692, 9.356, 15.194], [2.57, 9.489, 13.898], [6.574, 5.482, 17.03], [6.983, 7.216, 14.582], [8.528, 9.902, 18.512], [10.089, 1.938, 17.069], [1.606, 7.171, 14.686], [9.871, 1.756, 14.056], [3.922, 3.671, 14.362]]}, "structure_after_r2SCAN": {"cell_angstrom": [10.5, 10.5, 28.0], "elements": "O O O O O O O O O O Si O O Si O Si O Si Si Si O O Si O Si Si O O O O O O O O O Si Si Si Si O O O O Si Si Si Si O O O O O O Si O Si Si Si O Si Si O O O Si O O O O O O O Hf O O Hf O O O Hf Hf O Hf O Hf Hf Hf Hf O Hf O O Hf O O O Hf Hf Hf O O O O O O O O O O O O Hf Hf O Hf Hf O O O Hf O O Hf O O O O O Hf O O O O O O Hf O O Hf O O O O Hf Y Y O O O O O Ba Ba", "tags": "000000101001100110010111001110000001011111110011010100101011101010111111111211222211112211212122112222211112221211221211111121212122122122112222111111111", "positions_angstrom": [[5.554, 1.892, 6.413], [6.562, 4.452, 5.905], [10.26, 9.547, 7.851], [0.335, 1.472, 8.969], [4.855, 10.169, 7.778], [3.696, 0.195, 5.437], [8.914, 3.543, 12.298], [0.95, 10.071, 5.524], [1.033, 8.779, 12.48], [6.982, 8.707, 7.879], [5.445, 3.518, 6.707], [1.453, 4.682, 14.837], [4.788, 1.238, 11.9], [2.313, 3.588, 6.341], [0.058, 5.784, 8.116], [3.519, 7.011, 9.639], [2.585, 5.514, 12.604], [0.138, 5.9, 6.502], [1.889, 1.726, 8.573], [5.552, 7.112, 13.9], [4.656, 7.613, 8.683], [2.312, 6.651, 8.635], [1.369, 5.801, 13.664], [7.84, 3.846, 10.052], [2.177, 0.62, 5.897], [10.296, 10.442, 9.179], [6.195, 4.174, 11.926], [2.364, 0.772, 12.444], [7.248, 1.64, 10.67], [8.821, 9.131, 5.82], [3.919, 3.954, 6.25], [5.776, 3.847, 8.297], [0.394, 7.495, 6.152], [2.238, 0.575, 7.506], [6.264, 9.827, 5.637], [6.004, 0.986, 12.969], [7.304, 8.705, 6.265], [3.25, 1.601, 11.43], [0.973, 6.079, 9.361], [4.85, 6.044, 14.867], [8.866, 10.284, 10.065], [6.353, 5.954, 10.02], [2.909, 8.098, 10.717], [2.711, 4.74, 11.178], [7.601, 5.665, 6.348], [6.919, 4.729, 9.101], [7.346, 0.038, 10.698], [5.457, 0.724, 14.499], [7.612, 5.646, 7.97], [3.83, 5.582, 10.367], [9.173, 5.46, 5.901], [7.016, 10.25, 12.363], [2.057, 3.175, 7.889], [10.387, 9.056, 6.308], [0.939, 9.814, 10.12], [5.102, 0.3, 6.294], [6.531, 5.736, 11.592], [5.566, 8.991, 8.643], [1.353, 4.78, 10.29], [1.298, 8.477, 10.948], [7.445, 3.072, 11.554], [7.103, 7.134, 5.81], [5.452, 6.658, 12.35], [1.957, 2.213, 5.475], [9.048, 5.06, 12.941], [1.336, 4.87, 5.991], [6.144, 9.661, 10.027], [8.054, 6.007, 12.069], [3.132, 3.251, 11.659], [0.417, 7.248, 10.33], [2.891, 1.511, 9.841], [6.965, 2.256, 13.037], [5.046, 1.097, 16.651], [6.778, 2.299, 16.64], [3.302, 2.228, 16.391], [1.496, 6.927, 20.65], [8.76, 5.063, 14.525], [6.514, 10.214, 16.951], [8.496, 5.562, 22.126], [10.246, 4.262, 21.755], [4.998, 1.678, 20.653], [4.998, 5.559, 22.122], [10.288, 3.316, 18.212], [8.405, 7.238, 18.548], [1.702, 0.812, 16.781], [8.286, 6.263, 16.023], [6.744, 9.511, 21.752], [6.749, 4.266, 21.753], [8.46, 2.204, 18.617], [6.967, 8.652, 18.236], [6.744, 8.039, 20.36], [1.654, 2.031, 18.569], [1.495, 1.677, 20.654], [1.392, 4.451, 17.863], [1.495, 8.367, 22.175], [8.494, 0.309, 22.13], [4.992, 6.161, 16.972], [10.077, 8.229, 17.776], [10.244, 9.513, 21.753], [3.247, 2.788, 20.369], [10.246, 2.789, 20.367], [8.493, 8.368, 22.172], [4.999, 3.119, 22.18], [3.243, 7.426, 16.675], [1.499, 0.099, 14.993], [3.47, 4.825, 16.604], [4.888, 1.953, 18.487], [4.992, 0.309, 22.125], [10.246, 8.038, 20.363], [3.246, 8.04, 20.363], [1.163, 9.604, 17.699], [8.495, 6.927, 20.648], [3.292, 3.476, 18.121], [8.814, 8.332, 16.134], [4.995, 6.927, 20.648], [3.247, 4.262, 21.755], [1.465, 7.252, 18.526], [1.497, 5.558, 22.123], [5.066, 4.551, 18.42], [6.94, 3.721, 18.077], [10.313, 6.516, 16.634], [8.814, 4.514, 17.634], [1.739, 5.982, 16.435], [10.539, 5.675, 12.772], [8.497, 3.12, 22.18], [6.481, 7.596, 16.631], [10.243, 5.51, 20.168], [4.891, 8.581, 14.067], [8.496, 1.676, 20.655], [3.609, 10.222, 17.128], [1.495, 3.116, 22.183], [3.238, 0.261, 20.168], [8.544, 0.402, 15.051], [3.246, 5.512, 20.169], [10.242, 0.26, 20.17], [3.005, 8.607, 18.217], [4.995, 8.367, 22.176], [6.743, 0.261, 20.169], [8.398, 0.921, 16.913], [4.963, 7.664, 18.598], [1.493, 0.308, 22.127], [6.748, 5.511, 20.165], [6.749, 2.789, 20.366], [3.244, 9.514, 21.753], [7.093, 9.268, 14.905], [2.637, 9.162, 13.856], [6.676, 5.076, 16.593], [7.144, 7.19, 14.276], [8.729, 9.834, 18.164], [10.314, 1.845, 16.765], [1.735, 7.134, 14.52], [10.237, 1.011, 13.235], [4.24, 3.727, 14.153]]}, "run_times": ["melt and quench of 2 cells with the learned potential PET-MAD, 64 runs (153 atoms): 1,870 to 5,090 s each on 4 vCPUs (AMD EPYC, Intel Xeon).", "r²SCAN relaxation, 128 runs (153 atoms): 103 to 1,250 s each on 16 vCPUs (AMD EPYC, Intel Xeon).", "HSE06 single point, 4 runs (153 atoms): 381 to 768 s each on 16 vCPUs (AMD EPYC, Intel Xeon)."]}